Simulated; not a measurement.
{"formula": "ErPdSb", "space_group": "F-43m", "property": "the elastic constants, and the bulk, shear and Young's moduli", "method": {"name": "small strains, starting from the crystal as relaxed in r²SCAN+D4", "program": "our DFT code", "run_in": "r²SCAN+D4", "as_run": ["Our DFT code strained the relaxed crystal, in r²SCAN+D4."], "in_general": "The cell is strained slightly along each independent direction, its atoms are relaxed, and the elastic constants are read from the stresses, in the ground state's own method and magnetic order. The moduli are Hill's means for a dense polycrystal at 0 K. They say how a perfect crystal gives at first, and nothing of when it yields or breaks. Our DFT code, VASP or ABINIT gives the forces and stresses, and our own scripts fit the constants to them. Outside our DFT code they also relax the atoms, and they correct VASP's stress for its cutoff.", "caveats": ["Our PAW files hold the 4f electrons of Er in the core, as those of a trivalent ion, so its 4f moments and levels are left out unless a method treats that shell by name."]}, "notes": ["Our DFT code strained the relaxed crystal, in r²SCAN+D4."], "values": {"bulk_modulus_in_GPa": 103, "shear_modulus_in_GPa": 51, "Young's_modulus_in_GPa": 131}, "structure": {"cell": {"a": 6.499}, "sites": [["Er", "4a", 0, 0, 0], ["Pd", "4c", 0.25, 0.25, 0.25], ["Sb", "4b", 0.5, 0.5, 0.5]], "relaxed_in": "r²SCAN+D4", "starting_structure": "a calculated one from the Materials Project"}, "notes_on_the_results": {"notes": ["Elastic constants in GPa (atoms relaxed under strains of about 1%): C₁₁ = 163, C₁₂ = 72.5, C₄₄ = 55.3.", "A polycrystal, by Hill's mean: bulk modulus 103 GPa, shear modulus 51.1 GPa, Young's modulus 131 GPa, Poisson's ratio 0.29.", "A scan of these strained cells with the program dftd4 found no sharp step in D4."]}, "run_times": {"this_calculation": ["Our DFT code, r²SCAN+D4 relaxation in a fixed cell for the elastic constants, 2 runs (3 atoms, 16×16×16 k-mesh): 30 s (3 steps) and 68 s (4 steps) on 16 vCPUs.", "Our DFT code, r²SCAN+D4 relaxation in a fixed cell for the elastic constants (3 atoms, 16×16×16 k-mesh, 1 step): 29 s on 4 vCPUs (Intel Xeon).", "dftd4, D4 dispersion coefficients under strain (3 atoms): 1 s on 4 vCPUs (AMD EPYC).", "Together these used 28 vCPU-minutes."]}}